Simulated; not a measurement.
{"formula": "BaCaB2O5", "space_group": "P2_1/c", "property": "refractive index and optical absorption", "method": {"name": "r²SCAN by independent particles, moved to HSE06's gap, without excitons, local fields, phonons or spin–orbit coupling", "program": "dft", "known_error": "In our tests on 54 crystals with direct gaps over 1.2 eV, it missed the refractive index measured below the gap by 3% on average, while Abbe numbers were about a quarter too high, and absorption near the edge was often only half the measured."}, "notes": ["The onsets share the error of HSE06's gap. In our tests on 19 crystals other than halides to which it gave over 6 eV, HSE06 missed the measured gap, mostly an edge of absorption, by 0.65 eV on average, and was usually too narrow.", "The remaining notes are on the crystal's structure and ground state.", "The gap in r²SCAN is typically 20 to 30% too narrow, by our tests."], "structure": {"cell": {"a": 6.564, "b": 20.587, "c": 8.223, "beta": 117.02}, "sites": [["Ba", "4e", 0.0077, 0.2212, 0.2684], ["Ba", "4e", 0.4778, 0.0313, 0.2383], ["Ca", "4e", 0.011, 0.5853, 0.7682], ["Ca", "4e", 0.4954, 0.1635, 0.7484], ["B", "4e", 0.1346, 0.5585, 0.4253], ["B", "4e", 0.1453, 0.0652, 0.4075], ["B", "4e", 0.3472, 0.6911, 0.0847], ["B", "4e", 0.3715, 0.1877, 0.0827], ["O", "4e", 0.0481, 0.0908, 0.2228], ["O", "4e", 0.1614, 0.1072, 0.5393], ["O", "4e", 0.2171, 0.5851, 0.5943], ["O", "4e", 0.2191, 0.5031, 0.389], ["O", "4e", 0.2291, 0.0042, 0.4314], ["O", "4e", 0.273, 0.7471, 0.5762], ["O", "4e", 0.2813, 0.2438, 0.1077], ["O", "4e", 0.2913, 0.1548, 0.9225], ["O", "4e", 0.3225, 0.6546, 0.9403], ["O", "4e", 0.4412, 0.6599, 0.2614]], "relaxed_in": "r²SCAN", "starting_structure": "a calculated one from the Materials Project"}, "values": {"refractive_index_at_long_wavelengths": 1.67, "electronic_permittivity": 2.78, "refractive_index_at_589_nm": 1.68, "refractive_index_at_589_nm_by_polarisation": {"at 3° from a": 1.66, "along b": 1.69, "nearly perpendicular to the ab plane": 1.7}, "birefringence_at_long_wavelengths": 0.046, "birefringence_at_589_nm": 0.048, "abbe_number": 62, "onset_of_direct_absorption_at_1_per_μm_eV": 6.83, "onset_above_band_gap_eV": 0.55, "onset_of_direct_absorption_at_10_per_μm_eV": 7.65, "direct_absorption_at_589_nm_per_μm": 0, "efficiency_of_an_ideal_solar_cell_0.5_μm_thick_by_direct_absorption_percent": 0.0}, "ground_state": {"method": "r²SCAN", "program": "dft", "energy_above_hull_meV_per_atom": 2, "magnetic_order": "none"}, "notes_on_the_results": {"notes": ["Every transition is moved up by 1.09 eV, which makes the least direct gap 6.27 eV, as in HSE06. That is also its band gap.", "The transition across r²SCAN's least direct gap, at Γ, is forbidden or nearly so: its Kane energy 2|p|²/m is under 0.01 eV. The first transition at that point whose mean Kane energy is 1 eV or more lies 1.20 eV higher.", "Direct absorption that is under 1 per μm, but can still matter in a thick piece, begins at the least direct gap of 6.27 eV.", "Some polarisation reaches 1 per μm at 6.53 eV, and at 7.11 eV all of them do, a spread of 0.59 eV. The first polarisation lies at 14° from c and the last along b, 90° apart.", "Up to 13 eV, the mean ε₂, smoothed, has a peak of 3.3 at 10.0 eV."]}, "run_times": {"this_property": ["HSE06 single point with band energies (72 atoms, 9 k-points, bands at 7 k-points): 60 s on 32 vCPUs (AMD EPYC).", "r²SCAN single point with independent-particle optics, 2 runs (72 atoms, 20 k-points): 74 s (1 k-point for the optics, 214 empty bands) and 49 min (292 empty bands) on 16 vCPUs (AMD EPYC).", "Together these used 14 vCPU-hours."]}}